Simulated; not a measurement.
{"series": "on bare Rh(111): TiCl₄ loses one Cl after another, the first as it arrives from the gas", "what_changes": "the number of ligands already lost", "about": "These values are gathered from the members' own records, and the series may have further members that aren't given here. A pair of members is compared in the methods that have both. The methods disagree on it if two put it in opposite orders, each by more than any stated margin, and it's otherwise too close to tell if one is within that margin. Signs are counted likewise. A percentage is null where the mean size is within the margin. Agreement between methods doesn't show that they're right.", "quantities": [{"quantity": "the barrier from the lowest earlier minimum on the surface to the saddle, in eV", "methods_and_checks": [{"for": ["0"], "about": "Plane-wave PAW DFT on slabs in the DFT code, with no zero-point terms. A learned potential proposed the structures, r²SCAN+rVV10 converged them, and any other method is a single point on those. This sort of step missed our check against measurements. Against 10 barriers from the gas to the dissociation of H₂, CH₄ and NH₃ on elemental metals, derived from experiments, r²SCAN+rVV10 was off by 0.34 eV on average (55% of their mean size), and too low in 9. Of 24 differences over 0.3 eV between those cases, r²SCAN+rVV10 had the right sign in 24, and was off by 0.26 eV (35%) on average. Most of the references are for a rigid face, where ours relaxes. That of H₂ on Ru is on the way in from the gas, where ours is a later saddle. No precursor was checked. RPBE has no dispersion term, so can put a state that dispersion binds, as it does a large adsorbed molecule, far too high. The methods' agreement is therefore also counted without it."}, {"for": ["1"], "about": "Plane-wave PAW DFT on slabs in the DFT code, with no zero-point terms. A learned potential proposed the structures, r²SCAN+rVV10 converged them, and any other method is a single point on those. This sort of step hasn't been checked against measurements. Where 17 of our saddles' energies from the gas were set against experiments, mostly for small molecules on silicon and metals, r²SCAN+rVV10 was off by 0.38 eV on average (70% of their mean size), and too low in 16. On the same structures the error was 0.30 eV (55%) in rev-vdW-DF2, 0.28 eV (51%) in RPBE. The methods' agreement is therefore also counted without them."}], "members": [{"member": "0", "note": "Its own record lists a doubt.", "r²SCAN+rVV10": 0.19, "rev-vdW-DF2": 0.14, "RPBE": -0.12}, {"member": "1", "note": "Its own record lists a doubt.", "r²SCAN+rVV10": 0.09, "rev-vdW-DF2": 0.15, "RPBE": 0.44}], "agreement": {"margin": 0.03, "rev-vdW-DF2 against r²SCAN+rVV10": {"on_each_member's_sign": {"agree": 2, "disagree": 0}, "on_each_pair's_order": {"agree": 0, "disagree": 0, "too_close_to_tell": 1}, "mean_difference": 0.005, "mean_absolute_difference_as_percent_of_the_mean_size": 39.3, "mean_absolute_difference_in_changes_between_members_as_percent_of_their_mean_size": 110.0}, "RPBE against r²SCAN+rVV10": {"on_each_member's_sign": {"agree": 1, "disagree": 1}, "on_each_pair's_order": {"agree": 0, "disagree": 1}, "mean_difference": 0.02, "mean_absolute_difference_as_percent_of_the_mean_size": 235.7, "mean_absolute_difference_in_changes_between_members_as_percent_of_their_mean_size": 660.0}}}, {"quantity": "the largest rise on the whole way from the reactants to the products, any desorption included, in eV", "methods_and_checks": [{"for": ["0"], "about": "Plane-wave PAW DFT on slabs in the DFT code, with no zero-point terms. A learned potential proposed the structures, r²SCAN+rVV10 converged them, and any other method is a single point on those. This sort of step missed our check against measurements. Against 10 barriers from the gas to the dissociation of H₂, CH₄ and NH₃ on elemental metals, derived from experiments, r²SCAN+rVV10 was off by 0.34 eV on average (55% of their mean size), and too low in 9. Of 24 differences over 0.3 eV between those cases, r²SCAN+rVV10 had the right sign in 24, and was off by 0.26 eV (35%) on average. Most of the references are for a rigid face, where ours relaxes. That of H₂ on Ru is on the way in from the gas, where ours is a later saddle. No precursor was checked. RPBE has no dispersion term, so can put a state that dispersion binds, as it does a large adsorbed molecule, far too high. The methods' agreement is therefore also counted without it."}, {"for": ["1"], "about": "Plane-wave PAW DFT on slabs in the DFT code, with no zero-point terms. A learned potential proposed the structures, r²SCAN+rVV10 converged them, and any other method is a single point on those. This sort of step hasn't been checked against measurements. Where 17 of our saddles' energies from the gas were set against experiments, mostly for small molecules on silicon and metals, r²SCAN+rVV10 was off by 0.38 eV on average (70% of their mean size), and too low in 16. On the same structures the error was 0.30 eV (55%) in rev-vdW-DF2, 0.28 eV (51%) in RPBE. The methods' agreement is therefore also counted without them."}], "members": [{"member": "0", "note": "Its own record lists a doubt.", "r²SCAN+rVV10": 0.19, "rev-vdW-DF2": 0.14, "RPBE": 0.0}, {"member": "1", "note": "Its own record lists a doubt.", "r²SCAN+rVV10": 0.09, "rev-vdW-DF2": 0.15, "RPBE": 0.44}], "agreement": {"margin": 0.03, "rev-vdW-DF2 against r²SCAN+rVV10": {"on_each_member's_sign": {"agree": 2, "disagree": 0}, "on_each_pair's_order": {"agree": 0, "disagree": 0, "too_close_to_tell": 1}, "mean_difference": 0.005, "mean_absolute_difference_as_percent_of_the_mean_size": 39.3, "mean_absolute_difference_in_changes_between_members_as_percent_of_their_mean_size": 110.0}, "RPBE against r²SCAN+rVV10": {"on_each_member's_sign": {"agree": 1, "disagree": 0, "too_close_to_tell": 1}, "on_each_pair's_order": {"agree": 0, "disagree": 1}, "mean_difference": 0.08, "mean_absolute_difference_as_percent_of_the_mean_size": 192.9, "mean_absolute_difference_in_changes_between_members_as_percent_of_their_mean_size": 540.0}}}, {"quantity": "the reaction energy, in eV", "methods_and_checks": [{"for": ["0"], "about": "Plane-wave PAW DFT on slabs in the DFT code, with no zero-point terms. A learned potential proposed the structures, r²SCAN+rVV10 converged them, and any other method is a single point on those. This sort of step missed our check against measurements. Against 10 barriers from the gas to the dissociation of H₂, CH₄ and NH₃ on elemental metals, derived from experiments, r²SCAN+rVV10 was off by 0.34 eV on average (55% of their mean size), and too low in 9. Of 24 differences over 0.3 eV between those cases, r²SCAN+rVV10 had the right sign in 24, and was off by 0.26 eV (35%) on average. Most of the references are for a rigid face, where ours relaxes. That of H₂ on Ru is on the way in from the gas, where ours is a later saddle. No precursor was checked. RPBE has no dispersion term, so can put a state that dispersion binds, as it does a large adsorbed molecule, far too high. The methods' agreement is therefore also counted without it."}, {"for": ["1"], "about": "Plane-wave PAW DFT on slabs in the DFT code, with no zero-point terms. A learned potential proposed the structures, r²SCAN+rVV10 converged them, and any other method is a single point on those. This sort of step hasn't been checked against measurements. Where 17 of our saddles' energies from the gas were set against experiments, mostly for small molecules on silicon and metals, r²SCAN+rVV10 was off by 0.38 eV on average (70% of their mean size), and too low in 16. On the same structures the error was 0.30 eV (55%) in rev-vdW-DF2, 0.28 eV (51%) in RPBE. The methods' agreement is therefore also counted without them."}], "members": [{"member": "0", "note": "Its own record lists a doubt.", "r²SCAN+rVV10": -3.0, "rev-vdW-DF2": -2.43, "RPBE": -0.6}, {"member": "1", "note": "Its own record lists a doubt.", "r²SCAN+rVV10": -0.14, "rev-vdW-DF2": -0.08, "RPBE": 0.21}], "agreement": {"margin": 0.03, "rev-vdW-DF2 against r²SCAN+rVV10": {"on_each_member's_sign": {"agree": 2, "disagree": 0}, "on_each_pair's_order": {"agree": 1, "disagree": 0}, "mean_difference": 0.315, "mean_absolute_difference_as_percent_of_the_mean_size": 20.1, "mean_absolute_difference_in_changes_between_members_as_percent_of_their_mean_size": 17.8}, "RPBE against r²SCAN+rVV10": {"on_each_member's_sign": {"agree": 1, "disagree": 1}, "on_each_pair's_order": {"agree": 1, "disagree": 0}, "mean_difference": 1.38, "mean_absolute_difference_as_percent_of_the_mean_size": 87.6, "mean_absolute_difference_in_changes_between_members_as_percent_of_their_mean_size": 71.7}}}]}